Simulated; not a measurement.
{"material": "Two layers of H-MoSeTe (Se–Mo–Te from the bottom), antiparallel", "series": ["One layer on H-MoSeTe (Se–Mo–Te from the bottom), antiparallel, on a common lattice: the upper layer changes", "H-MoSeTe (Se–Mo–Te from the bottom) on one layer, antiparallel, on a common lattice: the lower layer changes"], "method": "Plane-wave PAW DFT in VASP, with static nuclei and a dipole correction, for a free-standing stack. It's relaxed in r²SCAN+rVV10 at 380 eV and 12×12 k-points, and again in each of rev-vdW-DF2, optB86b-vdW and LDA, on that method's own lattice. The lattice is the lone layer's. HSE06-D3(BJ) gives single points on the r²SCAN+rVV10 structures, at 350 eV and 9×9 k-points. Levels are generalised Kohn–Sham ones, on the mesh and the lines of symmetry, or for HSE06 on its mesh and at the main method's edges and valleys. Spin–orbit coupling is left out unless it's named, and starts with spin were tried in r²SCAN+rVV10. Each layer's type of structure is assumed, and it may never have been made in that form. The whole upper layer is shifted along the cell's long diagonal, and at each shift only its mean place in the plane is held. Each stacking keeps its symmetry, which in the hollows is threefold. Barriers and stresses are read from a Fourier series through those energies and slopes. Real bilayers switch by moving their walls, so the barrier gives no coercive field. The FFT grids are set by hand, so that compared runs share them, and VASP warns wherever one is under its accurate size.", "definitions": "In the eclipsed stacking the facing anions lie over each other, and the hollow ones are a third and two thirds of the cell's long diagonal from it. A stacking's letters are its planes' sites from the bottom, with capitals for the anions and a space between layers. Two layers are parallel if the sites run the same way from the first plane of each to its second. The binding energy is against the layers alone on the same lattice, per area of one interface, and a spacing is between the facing planes of atoms. The potential's step is the electrostatic potential in the vacuum above less that below, and so is positive where the dipole points up. An electron's vacuum level is that much higher below than above. The polarisation is the dipole per area, which is ε₀ times the step. The moved electrons are those that cross the middle of a gap as the layers are put together.", "known_errors": ["Against measurements, r²SCAN+rVV10's mean absolute error, as a share of their mean, is 16% for the steps of BN's and four dichalcogenides' parallel stacks of 2 to 6 layers (chiefly Wang et al., arXiv:2108.07659, and Cao et al., arXiv:2407.20303; 14 values, mostly too low; 18% in changes between like cases, with 13 of 16 the right way; mark met); 2.8% for a BN bilayer's steps up to 1.7 GPa (arXiv:2609.30491; 5 values, mostly too high; 13% in changes between like cases, with 10 of 10 the right way; mark met); 6% for the splittings at K between the layers of WSe₂ (2 values; 36% in changes between like cases, with 1 of 1 the right way; mark met); 7% for bilayers' shear modes (10 values, mostly too low; 29% in changes between like cases, with 4 of 4 the right way; mark met); 6% for their breathing modes (7 values, mostly too low; 48% in changes between like cases, with 5 of 5 the right way; mark met); 51% for a shear wall's width in WS₂ (Weston et al., arXiv:1911.12664, who don't define it; 1 value, too high; mark missed); 0.3% for hexagonal layers' lattice constants, against their bulk crystals' (11 values, mostly too high; 2.2% in changes between like cases, with 53 of 53 the right way; mark met); 1.6% for the distances between layers' middles, against their bulk crystals' (13 values, mostly too high; 3.4% in changes between like cases, with 67 of 67 the right way; mark met). The marks are our own, and were set beforehand.", "Barriers and binding energies weren't checked against measurements. In an early sample of these bilayers, the bridge's energy differs from the RPA's by 6% (40 cases, and 30% at worst) in r²SCAN+rVV10, and by 77% (40 cases, mostly above, and 124% at worst) in HSE06-D3(BJ). Neither the RPA nor HSE06-D3(BJ) has its own spacings, on which that energy depends steeply.", "The LDA has no long-range dispersion. Its binding energies in an early sample of bilayers differ from r²SCAN+rVV10's by 34% (144 cases, mostly below, and 50% at worst).", "In an early sample, Quantum ESPRESSO differs from VASP by 7% (47 cases, mostly below, and at worst −9.9 against +1.9 mV) in the step, and 11% (56 cases, mostly below, and 18% at worst) in the bridge's energy. Each such percentage is the sum of the differences' sizes over the sum of the values'. A later case can differ by more than the sample's worst.", "A Janus layer's own step differs between the codes through Quantum ESPRESSO's potentials, which were made for PBE. In one MoSSe layer its step is 11% under VASP's with PseudoDojo's and 5% over with SG15's, while harder potentials move VASP's by under 2%.", "Band edges and gaps weren't checked against measurements. These methods' gaps, HSE06's included, are usually under a free layer's quasiparticle gap."], "layers_from_the_bottom": [{"layer": "H-MoSeTe (Se–Mo–Te from the bottom)", "structure": "trigonal prismatic (H)", "r²SCAN+rVV10": {"own_lattice_constant_A": 3.418, "strain_percent": 0.0, "size_of_its_own_step_V": 0.788}}], "symmetry": "The two hollow stackings aren't related by symmetry, so they can differ in energy, and their dipoles needn't be opposite.", "lattice_constant_A": {"r²SCAN+rVV10": 3.418, "rev-vdW-DF2": 3.409, "optB86b-vdW": 3.405, "LDA": 3.355}, "binding_energy_in_the_lower_hollow_meV_per_A2": {"r²SCAN+rVV10": 22.33, "LDA": 15.26}, "stackings": {"first hollow": {"sites": "AbA BaB", "spacing_A": {"r²SCAN+rVV10": 3.387, "rev-vdW-DF2": 3.273, "optB86b-vdW": 3.28, "LDA": 3.154}, "potential's_step_mV": {"r²SCAN+rVV10": 1442.1, "rev-vdW-DF2": 1288.8, "optB86b-vdW": 1291.5, "LDA": 1259.1, "HSE06-D3(BJ)": 1523.4}, "upward_force_left_on_the_upper_layer_eV_per_A_per_cell": {"HSE06-D3(BJ)": -0.185}, "electrons_moved_up_1e12_per_cm2": {"r²SCAN+rVV10": [4.38]}, "shear_mode_of_rigid_layers_per_cm": {"r²SCAN+rVV10": 16.3, "optB86b-vdW": 17.6, "LDA": 20.2}, "breathing_mode_of_rigid_layers_per_cm": {"r²SCAN+rVV10": 27.4, "rev-vdW-DF2": 29.0, "optB86b-vdW": 28.6, "LDA": 30.7}, "gap_eV": {"r²SCAN+rVV10": 0.747, "rev-vdW-DF2": 0.777, "rev-vdW-DF2 with spin–orbit coupling": 0.673, "optB86b-vdW": 0.776, "LDA": 0.777, "HSE06": 1.027}, "valence_and_conduction_edges_against_the_vacuum_above_eV": {"r²SCAN+rVV10": [-4.321, -3.574], "rev-vdW-DF2": [-4.441, -3.665], "rev-vdW-DF2 with spin–orbit coupling": [-4.327, -3.654], "optB86b-vdW": [-4.388, -3.612], "LDA": [-4.469, -3.692], "HSE06": [-4.396, -3.369]}, "their_places": {"r²SCAN+rVV10": ["Γ, with 84% and 16% on the layers from the bottom", "K, with 0% and 100% on the layers from the bottom"], "rev-vdW-DF2 with spin–orbit coupling": ["K, with 98% and 2% on the layers from the bottom", "0.58 of the way from Γ to K, with 12% and 88% on the layers from the bottom"], "HSE06": ["K, with 99% and 1% on the layers from the bottom", "K, with 0% and 100% on the layers from the bottom"]}}, "second hollow": {"sites": "AbA CbC", "energy_over_the_first_hollow_meV_per_cell": {"r²SCAN+rVV10": 26.55, "LDA": 45.46, "HSE06-D3(BJ)": 43.1}, "spacing_A": {"r²SCAN+rVV10": 3.502, "rev-vdW-DF2": 3.396, "optB86b-vdW": 3.409, "LDA": 3.33}, "potential's_step_mV": {"r²SCAN+rVV10": 1395.9, "rev-vdW-DF2": 1233.6, "optB86b-vdW": 1238.5, "LDA": 1198.6, "HSE06-D3(BJ)": 1483.7}, "upward_force_left_on_the_upper_layer_eV_per_A_per_cell": {"HSE06-D3(BJ)": -0.163}, "electrons_moved_up_1e12_per_cm2": {"r²SCAN+rVV10": [5.63]}, "shear_mode_of_rigid_layers_per_cm": {"r²SCAN+rVV10": 10.6, "optB86b-vdW": 11.1, "LDA": 10.8}, "breathing_mode_of_rigid_layers_per_cm": {"r²SCAN+rVV10": 24.1, "rev-vdW-DF2": 24.7, "optB86b-vdW": 24.5, "LDA": 23.4}, "gap_eV": {"r²SCAN+rVV10": 0.776, "rev-vdW-DF2": 0.822, "rev-vdW-DF2 with spin–orbit coupling": 0.707, "optB86b-vdW": 0.82, "LDA": 0.88, "HSE06": 1.051}, "valence_and_conduction_edges_against_the_vacuum_above_eV": {"r²SCAN+rVV10": [-4.354, -3.578], "rev-vdW-DF2": [-4.477, -3.655], "rev-vdW-DF2 with spin–orbit coupling": [-4.358, -3.651], "optB86b-vdW": [-4.422, -3.602], "LDA": [-4.559, -3.679], "HSE06": [-4.424, -3.372]}, "their_places": {"r²SCAN+rVV10": ["K, with 99% and 1% on the layers from the bottom", "K, with 0% and 100% on the layers from the bottom"], "rev-vdW-DF2 with spin–orbit coupling": ["K, with 99% and 1% on the layers from the bottom", "K, with 0% and 100% on the layers from the bottom"], "HSE06": ["K, with 99% and 1% on the layers from the bottom", "K, with 0% and 100% on the layers from the bottom"]}}, "bridge": {"sites": "midway between the hollows", "energy_over_the_first_hollow_meV_per_cell": {"r²SCAN+rVV10": 27.23, "LDA": 40.69, "HSE06-D3(BJ)": 49.55}, "spacing_A": {"r²SCAN+rVV10": 3.538, "LDA": 3.36}, "potential's_step_mV": {"r²SCAN+rVV10": 1425.4, "LDA": 1239.4, "HSE06-D3(BJ)": 1509.3}, "upward_force_left_on_the_upper_layer_eV_per_A_per_cell": {"HSE06-D3(BJ)": -0.161}}, "eclipsed": {"sites": "AbA AcA", "energy_over_the_first_hollow_meV_per_cell": {"r²SCAN+rVV10": 82.12, "LDA": 90.88, "HSE06-D3(BJ)": 159.11}, "spacing_A": {"r²SCAN+rVV10": 4.007, "rev-vdW-DF2": 3.907, "optB86b-vdW": 3.912, "LDA": 3.9}, "potential's_step_mV": {"r²SCAN+rVV10": 1464.5, "rev-vdW-DF2": 1312.0, "optB86b-vdW": 1316.8, "LDA": 1299.0, "HSE06-D3(BJ)": 1547.6}, "upward_force_left_on_the_upper_layer_eV_per_A_per_cell": {"HSE06-D3(BJ)": -0.127}}}, "sliding_between_the_hollows": {"change_in_the_step_from_the_first_to_the_second_mV": {"r²SCAN+rVV10": -46.2, "rev-vdW-DF2": -55.3, "optB86b-vdW": -53.0, "LDA": -60.5, "HSE06-D3(BJ)": -39.7}, "half_the_change_in_polarisation_pC_per_m": {"r²SCAN+rVV10": 0.205, "rev-vdW-DF2": 0.245, "optB86b-vdW": 0.235, "LDA": 0.268, "HSE06-D3(BJ)": 0.176}, "methods_agree_on_that_change's_sign": "yes", "methods_agree_on_the_lower_hollow": "yes", "barrier_from_the_lower_hollow_meV_per_cell": {"r²SCAN+rVV10": 30.38, "LDA": 47.84}, "barrier_from_the_lower_hollow_meV_per_A2": {"r²SCAN+rVV10": 3.002, "LDA": 4.908}, "barrier_from_the_higher_hollow_meV_per_cell": {"r²SCAN+rVV10": 3.83, "LDA": 2.39}, "largest_shear_stress_out_of_the_lower_hollow_MPa": {"r²SCAN+rVV10": 593.0, "LDA": 929.0}}, "r²SCAN+rVV10_along_the_long_diagonal": {"shift_from_the_eclipsed_stacking_A": [0.0, 0.987, 1.974, 2.467, 2.96, 3.454, 3.947, 4.934], "energy_meV_per_cell": [82.12, 52.78, 0.0, 12.3, 27.23, 29.95, 26.55, 58.06], "spacing_A": [4.007, 3.746, 3.387, 3.454, 3.538, 3.539, 3.502, 3.775], "potential's_step_mV": [1464.5, 1448.4, 1442.1, 1437.8, 1425.4, 1407.3, 1395.9, 1438.5]}, "r²SCAN+rVV10_structure_in_the_first_hollow": {"cell_A": [[2.9605, -1.7092, 0.0], [2.9605, 1.7092, 0.0], [0.0, 0.0, 25.0]], "fractional_positions": {"Se": "0.0000 0.0000 0.2937; 0.3333 0.3333 0.5677", "Mo": "0.3333 0.3333 0.3580; 0.0000 0.0000 0.6321", "Te": "0.0000 0.0000 0.4323; 0.3333 0.3333 0.7063"}}, "run_times": ["r²SCAN+rVV10 relaxation in VASP, 6 runs (3 to 6 atoms): 88 to 264 s each on 8 vCPUs (AMD EPYC).", "r²SCAN+rVV10 relaxation in VASP, 6 runs (6 atoms): 194 to 650 s each on 16 vCPUs (AMD EPYC, Intel Xeon).", "r²SCAN+rVV10 single point and bands in VASP, 2 runs (6 atoms): 123 to 129 s each on 16 vCPUs (AMD EPYC).", "r²SCAN+rVV10 single points in VASP, 2 runs (6 atoms): 469 to 473 s each on 8 vCPUs (AMD EPYC).", "rev-vdW-DF2 relaxation in VASP, 10 runs (3 to 6 atoms): 34 to 343 s each on 8 vCPUs (AMD EPYC, Intel Xeon).", "rev-vdW-DF2 single point and bands in VASP, 2 runs (6 atoms): 70 to 95 s each on 8 vCPUs (AMD EPYC, Intel Xeon).", "rev-vdW-DF2 single point and bands with spin–orbit coupling in VASP, 2 runs (6 atoms): 263 to 430 s each on 16 vCPUs (AMD EPYC).", "rev-vdW-DF2 single points in VASP, 2 runs (6 atoms): 226 to 230 s each on 8 vCPUs (AMD EPYC).", "optB86b-vdW relaxation in VASP, 10 runs (3 to 6 atoms): 35 to 275 s each on 8 vCPUs (AMD EPYC, Intel Xeon).", "optB86b-vdW single point and bands in VASP, 2 runs (6 atoms): 67 to 82 s each on 8 vCPUs (AMD EPYC, Intel Xeon).", "optB86b-vdW single points in VASP, 2 runs (6 atoms): 208 to 211 s each on 8 vCPUs (AMD EPYC, Intel Xeon).", "LDA relaxation in VASP, 10 runs (3 to 6 atoms): 22 to 352 s each on 8 vCPUs (AMD EPYC, Intel Xeon).", "LDA single point and bands in VASP, 2 runs (6 atoms): 94 to 96 s each on 8 vCPUs (AMD EPYC).", "LDA single points in VASP, 2 runs (6 atoms): 143 to 195 s each on 8 vCPUs (AMD EPYC, Intel Xeon).", "HSE06-D3(BJ) single point in VASP, 4 runs (6 atoms): 1,081 to 2,009 s each on 32 vCPUs (AMD EPYC).", "r²SCAN+rVV10 single points with spin in VASP, 2 runs (6 atoms): 387 to 561 s each on 8 vCPUs (AMD EPYC).", "r²SCAN+rVV10 single points of the layers, together and alone, in VASP, 2 runs (6 atoms): 149 to 291 s each on 8 vCPUs (AMD EPYC)."]}